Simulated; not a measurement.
{"formula": "NbNi2Zn", "space_group": "Fm-3m", "property": "optical response and colour of a metal", "method": {"name": "r²SCAN", "program": "dft", "known_error": "In our tests on 21 metals, its reflectance near 633 nm missed the measured one by 4 percentage points in the median, but by 19 to 28 in copper, TiN and AuAl₂, and in an earlier test by 38 in VN."}, "notes": ["The spectrum is that of independent particles, without local fields or spin–orbit coupling. The free electrons' damping isn't calculated, but taken as 0.1 eV. The transitions between bands are smeared by 0.1 eV, and their lifetimes, which would smooth peaks and dips, are left out.", "A reflectance is a flat surface's at normal incidence, and the colour is that of its mirror reflection in daylight. They and ε are means over polarisations. The film is free-standing and has that mean ε, and the sunlight is AM1.5G. The sphere is far smaller than the wavelength, and a value for a range is a mean over photon energy. The dip is the lowest clear local minimum from 390 to 750 nm, and its place is only rough.", "The lowest plasmon is taken as the first energy at which ε₁ rises through zero with an ε₂ under 2, or under 5 if that zero is sharp. The strongest peak of energy loss can lie far higher. Over 8 eV ε₁ often grazes zero, so the plasmon can be many eV wide, and another zero could have counted. Its energy hasn't been tested against measurement."], "structure": {"cell": {"a": 5.912}, "sites": [["Nb", "4a", 0, 0, 0], ["Ni", "8c", 0.25, 0.25, 0.25], ["Zn", "4b", 0.5, 0.5, 0.5]], "relaxed_in": "r²SCAN", "starting_structure": "a calculated one from the Alexandria database"}, "values": {"unscreened_plasma_energy_of_free_electrons_eV": 4.1, "lowest_plasmon_eV": 15.51, "interband_onset_eV": null, "reflectance_percent": {"450 nm": 51, "550 nm": 53, "633 nm": 56, "650 nm": 55}, "permittivity_at_633_nm": {"ε1": 11, "ε2": 29}, "dip_in_reflectance": {"wavelength_nm": 460, "reflectance_percent": 51}, "interband_ε2": {"0.5 eV": 68, "0.75 eV": 42, "1 eV": 19, "1.25 eV": 15, "1.5 eV": 14, "2 eV": 28, "3 eV": 21, "5 eV": 7.1}, "colour_CIELAB": {"L*": 78, "a*": 1, "b*": 3, "C*": 3}, "sunlight_absorbed_by_an_opaque_piece_percent": 45, "daylight_through_a_10_nm_film_percent": 17, "absorption_of_a_small_sphere_in_water_um2_per_um3": {"400 to 700 nm": 9.8, "700 to 1350 nm": 5.8}, "mean_interband_ε2_from_800_to_2500_nm": 28}, "ground_state": {"method": "r²SCAN", "program": "dft", "energy_above_hull_meV_per_atom": 33, "magnetic_order": "none"}, "notes_on_the_results": {"notes": ["The mean ε₁ first rises through zero at 1.19 eV, but with an ε₂ of 17 that is too damped to count as a plasmon. The lowest zero that is sharp, or has little loss, is the plasmon at 15.51 eV.", "Up to 8 eV, the mean ε₂ of the transitions between bands has local peaks of 28 at 2.0 eV, 29 at 3.5 eV and 6.2 at 7.2 eV. It is already over 1 at 0.3 eV, the lowest energy that is looked at, so no onset is given. A clear window, in which it stays under 1 just above the plasmon, is looked for only where the plasmon lies under 5 eV.", "Between 0.5 and 5 eV, a small sphere of it in water absorbs with its most prominent peak at 1.30 eV, where its cross-section for each volume is 7.5 μm² per μm³ and ε is 3.3 + 16i. By 5 eV that cross-section has risen further, to 74. The sphere's plasmon needs ε₁ near −3.5 and a small ε₂."]}, "run_times": {"this_property": ["r²SCAN single point with independent-particle optics (4 atoms, 11×11×11 k-mesh, 65 bands, k·p interpolation between the k-points): 20 s on 4 vCPUs (AMD EPYC)."]}}